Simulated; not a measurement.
{"formula": "Ti3CoIr2", "space_group": "Cmmm", "property": "Mössbauer parameters", "of": {"nucleus": "193Ir"}, "method": {"name": "r²SCAN", "program": "dft", "known_error": "These runs use the DFT code's usual PAW data, as the ground state did."}, "notes": ["The hyperfine field rests on the calculated magnetic order, leaves out its orbital and dipolar parts, which can be as large, and isn't given as a value. It has hardly been tested at this nucleus, and may be several times off.", "Spin–orbit coupling is left out, which can move the gradients at and beside Ir. In our tests it moved some heavy elements' by next to nothing, and Bi's in Bi₂Se₃ by over half.", "The gradients are those of the magnetic state, whose order, uneven filling of the orbitals or slight distortion can give a site a gradient or an asymmetry that the structure's symmetry forbids.", "The remaining notes are on the crystal's structure and ground state.", "r²SCAN puts the magnetic metals Cr, Fe and Co too low in energy beside many of their compounds, so one that has been made can seem unstable, most of all where that element is among its competing phases.", "r²SCAN can give a metal moments that are too large, or that the real one lacks, and can choose the wrong order."], "caution": "Some of these results are doubtful; see the notes after them.", "structure": {"cell": {"a": 4.252, "b": 12.774, "c": 6.364}, "sites": [["Ti", "4k", 0, 0, 0.2434], ["Ti", "8n", 0, 0.331, 0.2392], ["Co", "4i", 0, 0.1667, 0], ["Ir", "2b", 0.5, 0, 0], ["Ir", "2c", 0.5, 0, 0.5], ["Ir", "4j", 0, 0.1661, 0.5]], "relaxed_in": "r²SCAN", "starting_structure": "a calculated one from the Alexandria database"}, "values": {"sites": {"Ir1": {"isomer_shift_mm_per_s": 2.29, "quadrupole_splitting_mm_per_s": 3.79, "Vzz_1e21_V_per_m2": 24.6, "asymmetry": 0.03, "Vzz_axis": "along c", "contact_hyperfine_field_T": null}, "Ir2": {"isomer_shift_mm_per_s": 1.07, "quadrupole_splitting_mm_per_s": 0.68, "Vzz_1e21_V_per_m2": 4.38, "asymmetry": 0.03, "Vzz_axis": "along c", "contact_hyperfine_field_T": null}, "Ir3": {"isomer_shift_mm_per_s": 1.43, "quadrupole_splitting_mm_per_s": -1.7, "Vzz_1e21_V_per_m2": -11.0, "asymmetry": 0.01, "Vzz_axis": "along c", "contact_hyperfine_field_T": null}}, "mean_isomer_shift_mm_per_s": 1.55}, "ground_state": {"method": "r²SCAN", "program": "dft", "energy_above_hull_meV_per_atom": 19, "magnetic_order": "antiferromagnetic"}, "notes_on_the_results": {"notes": ["The parameters are for atoms at rest. Velocities are for the γ ray of 73 keV. The splitting has the sign of eQVzz, for the ground level's tabulated quadrupole moment Q of +751 mb (Stone, IAEA, INDC(NDS)-0833, 2021). A site's number counts its element's sites in the structure's order.", "At Ir1 the calculation gives a contact hyperfine field of zero.", "At Ir2, a coarser mesh of k-points changes the quadrupole splitting by 0.04 mm/s.", "At Ir2 the calculation gives a contact hyperfine field of zero.", "At Ir3 the calculation gives a contact hyperfine field of zero.", "By Löwdin's projections in the DFT code, Ir1's d orbitals hold 7.97 electrons, and dxy + dx²−y² − (dxz + dyz)/2 − dz² is −0.06, with z along the axis of Vzz; Ir2's d orbitals hold 8.03 electrons, and dxy + dx²−y² − (dxz + dyz)/2 − dz² is −0.07, with z along the axis of Vzz; Ir3's d orbitals hold 7.98 electrons, and dxy + dx²−y² − (dxz + dyz)/2 − dz² is −0.01, with z along the axis of Vzz. These counts move charge from anions to cations, so they compare only between sites with like neighbours, and to about 0.03 electron. A positive imbalance makes Vzz more positive, but uneven p orbitals, which aren't counted, often outweigh it.", "The isomer shift is against Ir metal, from the density at the nucleus by a straight line that is fitted to the measured shifts of 7 sites. So few sites make the known error itself unsure, and five of them are complex ions, which we calculated in salts of our own choice."]}, "run_times": {"this_property": ["r²SCAN single point with electric field gradients (24 atoms, 576 k-points, spin-polarised): 3.7 min on 16 vCPUs (Intel Xeon).", "r²SCAN single point with electric field gradients on a coarser k-mesh as a check (24 atoms, 288 k-points, spin-polarised): 3.0 min on 16 vCPUs (Intel Xeon).", "r²SCAN single point (24 atoms, 288 k-points, spin-polarised): 3.2 min on 16 vCPUs (Intel Xeon).", "Together these used 2.6 vCPU-hours."]}}